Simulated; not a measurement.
{"formula": "CaAu2GaAl", "space_group": "P4/nmm", "property": "electric field gradients and quadrupole couplings", "method": {"name": "r²SCAN", "program": "dft", "known_error": "In our tests on 74 crystals, 83 quadrupole couplings of various elements lay typically 10% from the measured ones, and within 25% four times in five, though small ones can be far off."}, "notes": ["The gradients are for atoms at rest. Vzz is the tensor's principal value of largest size. A coupling is the size of eQVzz/h, for the isotope's tabulated quadrupole moment Q (Stone, IAEA, INDC(NDS)-0833, 2021). A site's number counts its element's sites in the structure's order. The gradients are calculated with harder PAW data than usual, which can change the gradients at elements other than Au by about a tenth.", "Spin–orbit coupling is left out, which can move the gradients at and beside Au. In our tests it moved some heavy elements' by next to nothing, and Bi's in Bi₂Se₃ by over half."], "caution": "Some of these results are doubtful; see the notes after them.", "values": {"sites": {"Ca": {"Vzz_1e21_V_per_m2": 1.05, "asymmetry": 0.0, "isotope": "43Ca", "quadrupole_coupling_size_MHz": 1.03, "highest_NQR_line_MHz": 0.221}, "Ga": {"Vzz_1e21_V_per_m2": -3.0, "asymmetry": 0.0, "isotope": "69Ga", "quadrupole_coupling_size_MHz": 12.4, "highest_NQR_line_MHz": 6.19}, "Al": {"Vzz_1e21_V_per_m2": -0.63, "asymmetry": 0.0, "isotope": "27Al", "quadrupole_coupling_size_MHz": 2.24, "highest_NQR_line_MHz": 0.671}}}, "structure": {"origin_choice": 2, "cell": {"a": 4.385, "c": 10.511}, "sites": [["Ca", "2c", 0.25, 0.25, 0.2539], ["Au", "2a", 0.75, 0.25, 0], ["Au", "2c", 0.25, 0.25, 0.6373], ["Ga", "2b", 0.75, 0.25, 0.5], ["Al", "2c", 0.25, 0.25, 0.8736]], "relaxed_in": "r²SCAN", "starting_structure": "a calculated one from the Open Quantum Materials Database"}, "ground_state": {"method": "r²SCAN", "program": "dft", "energy_above_hull_meV_per_atom": 14, "magnetic_order": "none"}, "notes_on_the_results": {"notes": ["At Au1, a coarser mesh of k-points changes the gradient by 22%.", "At Au2, a coarser mesh of k-points changes the gradient by 18%.", "By Löwdin's projections, Au1's d orbitals hold 9.61 electrons, and dxy + dx²−y² − (dxz + dyz)/2 − dz² is 0.00, with z along the axis of Vzz; Au2's d orbitals hold 9.56 electrons, and dxy + dx²−y² − (dxz + dyz)/2 − dz² is 0.00, with z along the axis of Vzz. These counts move charge from anions to cations, so they compare only between sites with like neighbours, and to about 0.03 electron. A positive imbalance makes Vzz more positive, but uneven p orbitals, which aren't counted, often outweigh it.", "At Ca, Ga and Al, a coarser mesh of k-points may change the gradient by up to a quarter, or by 0.04 × 10²¹ V/m² where it is small.", "The remaining notes are on the crystal's structure and ground state.", "Another structure of this formula, one from OQMD in space group P4/nmm too but with its atoms arranged differently, lies 13 meV per atom below the crystal."]}, "run_times": {"this_property": ["r²SCAN single point with electric field gradients, 2 runs (10 atoms, 800 eV cutoff): 43 s (968 k-points) and 50 s (1,960 k-points) on 16 vCPUs (AMD EPYC).", "r²SCAN single point (10 atoms, 432 k-points): 24 s on 4 vCPUs (AMD EPYC).", "Together these used 26 vCPU-minutes."]}}